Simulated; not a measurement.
{"film": "amorphous In–Ga–Zn oxide (In:Ga:Zn = 2:1:1)", "defect": "an oxygen vacancy", "method": "Plane-wave PAW DFT in VASP 6.6.1, with the potentials In_d, Ga_d_GW, Zn, O and H, at 450 eV, in a periodic amorphous cell of about 72 metal atoms, made self-consistent at the one k-point (¼, ¼, ¼). Each run begins with a rough one in PBEsol, which in a charged cell gives a BRMIX warning, as it starts from neutral atoms. Every run is a single point at a structure that r²SCAN relaxed in our DFT code, in a cell that a learned potential had quenched. A defect's structure is a minimum from a search about one site. It needn't be the lowest there, nor its charge the stable one. The cell has one defect for about 100 O, and a uniform background cancels any charge. Its O are matched to the perfect film's by the least movement, which also names any vacant site, and a distance from the defect is from the nearest of that site and its H. r²SCAN and LAK are meta-GGAs, and HSE06 is a screened hybrid. A hyperfine coupling, as ESR or ENDOR sees it, is between the cell's one unpaired electron and a nucleus, with the atoms at rest, scalar relativity and no spin–orbit coupling. It has an isotropic (Fermi contact) part and a dipolar one, and its principal values include both. The core's polarisation is included for O, and left out for the metals. The nuclear g-factors are 5.586 for ¹H, −0.758 for ¹⁷O, 1.231 for ¹¹⁵In, 1.344 for ⁶⁹Ga and 0.350 for ⁶⁷Zn, from PySCF's table. An atom's spin is that within its own sphere, so the atoms' spins add up to less than one, and H's small sphere holds only about 37% of a neutral H atom's. The spread is the share of the atoms over which the spin lies, by the participation ratio of their spins' sizes. The pattern's standard deviation is that in field of all the ESR lines together, resolved splittings included, from the couplings of all the cell's In, Ga and H, taken as those isotopes, over all directions, at a g of 2 and in a much greater field. It isn't one line's width, and where one nucleus gives most of it, ESR may see separate lines. In, Ga and Zn count as bonded to O within 2.65, 2.35 and 2.5 Å, and to H within 2.45, 2.2 and 2.25, and H to O within 1.3.", "film's_making": "The film is modelled by 8 cubic, periodic and stoichiometric cells of 171 atoms, with no surface and no hydrogen of their own. A learned potential cooled each from a melt, at 10 K/ps from 1,900 to 700 K, at no pressure. r²SCAN relaxed the cells to zero pressure, though a cube keeps a shear stress of about 1 GPa, and aged them: it put a vacancy (neutral, and +2) or a proton at each O, or a hydride beside each metal atom, relaxed, undid that and relaxed again, and kept any form that was over 0.04 eV lower with no O–O or metal–metal bond. A wider search can still find lower ones. A sputtered or ALD film isn't made so, and its structure may differ.", "known_errors": "Such a form is almost never the stable one, and many sites have none. Of about 2,100, 99% lay over the mean of the two neighbouring charges in HSE06, and a neutral H atom by 1.7 to 3.2 eV. In eight small radicals in r²SCAN, each element's largest principal values were on average within 3% of those of PySCF with all electrons. In another, whose spin lies in a p orbital of O, r²SCAN's isotropic part there was 50% too large, and HSE06's 4%. At a Zn with spin in its d shell, the core's term that is left out can exceed the isotropic coupling. In six defects' cells in r²SCAN, four k-points moved the largest isotropic coupling by at most 3%, though in three the gap closed, so a larger cell, which wasn't tried, might not hold the electron so. LAK's and HSE06's values are at r²SCAN's structure, and would differ at their own. No second code has repeated a film.", "lab_check": "Against the largest principal values at ten nuclei, of interstitial Zn in ZnSe, H in CaF₂, muonium in MgO and the radicals ZnH, GaO and InO, HSE06's median miss was 5%, with eight within 30%, which passes our bars of 15% and three quarters. r²SCAN's was 5%, and LAK's 6%. But the only Ga and In among them, in GaO and InO, were 46 and 68% too small in HSE06, 30 and 44% in r²SCAN, and 10 and 12% in LAK. We found no measured coupling of a vacancy, or in a film.", "series": "Hyperfine couplings: oxygen vacancies in amorphous In–Ga–Zn oxide (In:Ga:Zn = 2:1:1)", "cell": {"name": "cell 6, site 140, from a later search", "atoms_with_no_defect": "In36 Ga18 Zn18 O99", "side_Å": 13.0, "film's_density_g/cm³": 6.1}, "charge": "+1", "metals_about_the_vacant_site_in_the_perfect_film": "InGaZn", "atoms_within_4_Å_of_the_defect_or_described_below,_by_their_numbers_in_this_cell,_xyz_in_Å": "the vacant site: 0.00 0.00 0.00; Ga 40: 1.24 0.45 -1.20; In 9: 1.16 0.05 1.93; Zn 60: -2.49 0.16 -0.55; O 159: 2.23 1.23 0.56; O 133: -1.99 -1.65 -0.98; O 143: 0.67 -0.78 -2.68; O 101: -0.56 0.76 2.81; O 169: 0.87 2.13 -1.90; O 161: -2.24 2.06 -1.15; O 165: -2.90 0.73 1.27; Ga 49: -1.39 -3.06 0.08; O 74: -0.21 -3.06 1.49; O 105: 2.98 0.02 -1.80; Zn 69: -2.35 2.47 0.90; O 85: 2.04 -1.69 2.33; Zn 64: 1.77 3.03 0.93; Ga 44: -2.36 0.14 2.93; In 5: -0.70 -2.42 -2.92; In 13: -1.09 2.36 -2.93; O 166: -2.29 -1.71 2.67; In 27: 0.62 0.02 -4.89; In 12: 2.80 2.35 -2.91", "about_this_form": ["In r²SCAN this form's highest filled level lies over the conduction edge or within 0.6 eV of it, so in a larger cell the band may take its electrons."], "electrons": "one more than O²⁻, OH⁻, H⁻ and H₂ need", "energy_over_the_mean_of_the_two_neighbouring_charges'_forms_in_HSE06_in_dft,_which_is_positive_if_this_form_is_never_the_stable_one_eV": 0.8, "spin's_spread": {"r²SCAN": 0.045, "LAK": 0.045, "HSE06": 0.038}, "atom_with_the_most_spin_in_its_sphere": {"r²SCAN": "Ga 40", "LAK": "Ga 40", "HSE06": "Ga 40"}, "nuclei,_which_are_any_H_and_the_atoms_with_the_most_spin_or_contact_density": [{"nucleus": "⁶⁹Ga of atom 40", "neighbours": "O at 1.85, 1.89, 2.01 and 2.16 Å; nearest metal In at 3.00 Å", "from_the_defect_Å": 1.78, "in_the_perfect_film": "O at 1.80, 1.85, 1.88 and 1.93 Å; nearest metal In at 2.98 Å", "moved_from_there_Å": 0.29, "spin_in_s,_p_and_d": {"r²SCAN": "0.093 0.082 0.003", "LAK": "0.096 0.081 0.001", "HSE06": "0.097 0.083 0.005"}, "isotropic_coupling_MHz": {"r²SCAN": 1801, "LAK": 1888, "HSE06": 1863}, "principal_values_MHz": {"r²SCAN": [1747, 1750, 1904], "LAK": [1830, 1834, 2001], "HSE06": [1809, 1811, 1971]}}, {"nucleus": "¹⁷O of atom 159", "neighbours_(and_how_many_O_each_metal_has)": "Zn at 1.90 Å (3 O), In at 2.10 Å (4 O), Ga at 2.16 Å (4 O), In at 2.37 Å (6 O)", "from_the_defect_Å": 2.61, "in_the_perfect_film": "Zn at 1.84 Å (3 O), In at 2.10 Å (5 O), In at 2.16 Å (6 O)", "moved_from_there_Å": 0.51, "spin_in_s,_p_and_d": {"r²SCAN": "0.013 0.079 0.000", "LAK": "0.013 0.084 0.000", "HSE06": "0.015 0.080 0.000"}, "isotropic_coupling_MHz": {"r²SCAN": -122, "LAK": -125, "HSE06": -130}, "principal_values_MHz": {"r²SCAN": [-106, -107, -154], "LAK": [-109, -110, -155], "HSE06": [-112, -113, -164]}}, {"nucleus": "¹⁷O of atom 143", "neighbours_(and_how_many_O_each_metal_has)": "Ga at 2.01 Å (4 O), In at 2.14 Å (6 O), In at 2.23 Å (5 O), In at 2.35 Å (6 O)", "from_the_defect_Å": 2.87, "in_the_perfect_film": "Ga at 1.93 Å (4 O), In at 2.15 Å (6 O), In at 2.23 Å (5 O), In at 2.26 Å (6 O)", "moved_from_there_Å": 0.17, "spin_in_s,_p_and_d": {"r²SCAN": "0.007 0.036 0.000", "LAK": "0.007 0.042 0.000", "HSE06": "0.007 0.035 0.000"}, "isotropic_coupling_MHz": {"r²SCAN": -60.0, "LAK": -60.9, "HSE06": -61.3}, "principal_values_MHz": {"r²SCAN": [-52.7, -52.9, -74.4], "LAK": [-53.2, -53.4, -76.0], "HSE06": [-53.8, -54.3, -75.8]}}, {"nucleus": "¹¹⁵In of atom 9", "neighbours": "O at 1.99, 2.06, 2.10 and 2.24 Å; nearest metal Ga at 3.15 Å", "from_the_defect_Å": 2.25, "in_the_perfect_film": "O at 2.03, 2.09, 2.10, 2.12 and 2.39 Å; nearest metal Zn at 3.18 Å", "moved_from_there_Å": 0.15, "spin_in_s,_p_and_d": {"r²SCAN": "0.016 0.014 0.007", "LAK": "0.014 0.013 0.007", "HSE06": "0.019 0.015 0.007"}, "isotropic_coupling_MHz": {"r²SCAN": 480, "LAK": 405, "HSE06": 519}, "principal_values_MHz": {"r²SCAN": [455, 458, 526], "LAK": [377, 382, 457], "HSE06": [491, 495, 570]}}, {"nucleus": "¹¹⁵In of atom 27", "neighbours": "O at 2.12, 2.13, 2.21, 2.25, 2.25 and 2.35 Å; nearest metal Zn at 2.87 Å", "from_the_defect_Å": 4.93, "in_the_perfect_film": "O at 2.14, 2.14, 2.21, 2.21, 2.26 and 2.27 Å; nearest metal Zn at 2.86 Å", "moved_from_there_Å": 0.06, "spin_in_s,_p_and_d": {"r²SCAN": "0.004 0.002 0.001", "LAK": "0.004 0.002 0.001", "HSE06": "0.004 0.002 0.001"}, "isotropic_coupling_MHz": {"r²SCAN": 128, "LAK": 101, "HSE06": 112}, "principal_values_MHz": {"r²SCAN": [125, 125, 134], "LAK": [98, 99, 107], "HSE06": [109, 110, 118]}}, {"nucleus": "¹¹⁵In of atom 12", "neighbours": "O at 2.09, 2.16, 2.17, 2.17, 2.19 and 2.59 Å; nearest metal Ga at 3.00 Å", "from_the_defect_Å": 4.67, "in_the_perfect_film": "O at 2.10, 2.14, 2.16, 2.18, 2.18 and 2.65 Å; nearest metal Ga at 3.02 Å", "moved_from_there_Å": 0.01, "spin_in_s,_p_and_d": {"r²SCAN": "0.003 0.001 0.000", "LAK": "0.002 0.000 0.000", "HSE06": "0.003 0.001 0.000"}, "isotropic_coupling_MHz": {"r²SCAN": 78.0, "LAK": 64.0, "HSE06": 73.4}, "principal_values_MHz": {"r²SCAN": [76.9, 77.0, 80.2], "LAK": [62.8, 62.9, 66.3], "HSE06": [72.3, 72.3, 75.7]}}], "ESR_pattern's_standard_deviation_mT": {"whole": {"r²SCAN": 89.4, "LAK": 87.5, "HSE06": 93.2}, "without_the_nucleus_that_adds_most": {"r²SCAN": 53.0, "LAK": 44.3, "HSE06": 56.0}}, "run_times": ["r²SCAN single point with spin, and hyperfine couplings, in VASP (170 atoms): 2,160 s on 16 vCPUs (Intel Xeon).", "LAK single point with spin, and hyperfine couplings, in VASP (170 atoms): 2,593 s on 16 vCPUs (AMD EPYC).", "HSE06 single point with spin, and hyperfine couplings, in VASP (170 atoms): 4,330 s on 32 vCPUs (AMD EPYC)."]}